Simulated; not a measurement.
{"series": "Core levels after a step on α-cristobalite SiO₂(101) with 4.9 single silanols per nm²: first MCl₂ binds at O–H and loses Cl as HCl; and in this step Sb(SiMe₃)₃ binds to the grafted group, whose Cl leaves with one SiMe₃", "what_changes": "the central atom M", "about": "These values are gathered from the members' own records, and the series may have further members that aren't given here. A pair of members is compared in the methods that have both. The methods disagree on it if two put it in opposite orders, each by more than any stated margin, and it's otherwise too close to tell if one is within that margin. Signs are counted likewise. A percentage is null where the mean size is within the margin. Agreement between methods doesn't show that they're right.", "quantities": [{"quantity": "Sb 3d5/2 binding energy from the clean face's vacuum level, in eV", "methods_and_checks": ["Plane-wave PAW DFT in VASP 6.6.1, as the difference of total energies with and without a core hole, corrected on a surface for the hole's periodic images. Each functional takes the same structure, which r²SCAN+rVV10 in our DFT code relaxed, mostly from a learned potential's proposal. Each element's binding energies are tied to one measured line, so the functionals' agreement on their size shows little, and it's their changes between members that test them. The runs have a frozen core, and on our test molecules r²SCAN's 2p shifts of Al, Si, P and S were on average 6 to 7% larger than all-electron PySCF's, by up to 0.6 eV, and some metals' were off by as large a share or more. A small shift whose initial- and final-state parts nearly cancel can be off by a larger one. A member with unlike atoms of an element gives the sort that its note names. Unless the quantity names an element, that atom can be of another element from one member to the next, as the one that binds comes first. Outside metals each face has its own zero, its vacuum level, so a change of binding energy between faces includes that of their potentials, and spectra wouldn't show it as it stands. Members can differ in their site and coverage, and their own records have the known errors."], "members": [{"member": "Sn", "note": "3d5/2 of Sb in C6H18SbSi2Sn, bonded to 2 Si and Sn; its sort is unchecked against measurements", "r²SCAN": 532.59, "HSE06": 532.63, "PBEsol": 532.69}, {"member": "Zn", "note": "3d5/2 of Sb in C6H18SbSi2Zn, bonded to Zn and 2 Si; its sort is unchecked against measurements", "r²SCAN": 533.2, "HSE06": 533.2, "PBEsol": 533.32}], "agreement": {"margin": 0.1, "all methods": {"on_each_member's_sign": {"agree": 2, "disagree": 0}, "on_each_pair's_order": {"agree": 1, "disagree": 0}}, "HSE06 against r²SCAN": {"on_each_member's_sign": {"agree": 2, "disagree": 0}, "on_each_pair's_order": {"agree": 1, "disagree": 0}, "mean_difference": 0.02, "mean_absolute_difference_as_percent_of_the_mean_size": 0.0, "mean_absolute_difference_in_changes_between_members_as_percent_of_their_mean_size": 6.6}, "PBEsol against r²SCAN": {"on_each_member's_sign": {"agree": 2, "disagree": 0}, "on_each_pair's_order": {"agree": 1, "disagree": 0}, "mean_difference": 0.11, "mean_absolute_difference_as_percent_of_the_mean_size": 0.0, "mean_absolute_difference_in_changes_between_members_as_percent_of_their_mean_size": 3.3}}}, {"quantity": "Si 2p3/2 binding energy from the clean face's vacuum level, in eV", "methods_and_checks": ["Plane-wave PAW DFT in VASP 6.6.1, as the difference of total energies with and without a core hole, corrected on a surface for the hole's periodic images. Each functional takes the same structure, which r²SCAN+rVV10 in our DFT code relaxed, mostly from a learned potential's proposal. Each element's binding energies are tied to one measured line, so the functionals' agreement on their size shows little, and it's their changes between members that test them. The runs have a frozen core, and on our test molecules r²SCAN's 2p shifts of Al, Si, P and S were on average 6 to 7% larger than all-electron PySCF's, by up to 0.6 eV, and some metals' were off by as large a share or more. A small shift whose initial- and final-state parts nearly cancel can be off by a larger one. A member with unlike atoms of an element gives the sort that its note names. Unless the quantity names an element, that atom can be of another element from one member to the next, as the one that binds comes first. Outside metals each face has its own zero, its vacuum level, so a change of binding energy between faces includes that of their potentials, and spectra wouldn't show it as it stands. Members can differ in their site and coverage, and their own records have the known errors."], "members": [{"member": "Sn", "note": "2p3/2 of Si in C6H18SbSi2Sn, bonded to 3 C and Sb; its own record has a doubt; its sort is unchecked against measurements. Its energy was slow to settle, probably as electrons drifted into a level that the hole pulls down, so every functional's value may include some or all of that transfer.", "HSE06": 105.2, "PBEsol": 105.24}, {"member": "Zn", "note": "2p3/2 of Si in C6H18SbSi2Zn, bonded to 3 C and Sb; its own record has a doubt; its sort is unchecked against measurements. Its energy was slow to settle, probably as electrons drifted into a level that the hole pulls down, so every functional's value may include some or all of that transfer.", "HSE06": 105.46, "PBEsol": 105.52}]}, {"quantity": "C 1s binding energy from the clean face's vacuum level, in eV", "methods_and_checks": ["Plane-wave PAW DFT in VASP 6.6.1, as the difference of total energies with and without a core hole, corrected on a surface for the hole's periodic images. Each functional takes the same structure, which r²SCAN+rVV10 in our DFT code relaxed, mostly from a learned potential's proposal. Each element's binding energies are tied to one measured line, so the functionals' agreement on their size shows little, and it's their changes between members that test them. The runs have a frozen core, and on our test molecules r²SCAN's 2p shifts of Al, Si, P and S were on average 6 to 7% larger than all-electron PySCF's, by up to 0.6 eV, and some metals' were off by as large a share or more. A small shift whose initial- and final-state parts nearly cancel can be off by a larger one. A member with unlike atoms of an element gives the sort that its note names. Unless the quantity names an element, that atom can be of another element from one member to the next, as the one that binds comes first. Outside metals each face has its own zero, its vacuum level, so a change of binding energy between faces includes that of their potentials, and spectra wouldn't show it as it stands. Members can differ in their site and coverage, and their own records have the known errors."], "members": [{"member": "Sn", "note": "1s of C in C6H18SbSi2Sn, bonded to 3 H and Si; its own record has a doubt; its sort is unchecked against measurements. Its energy was slow to settle, probably as electrons drifted into a level that the hole pulls down, so every functional's value may include some or all of that transfer.", "HSE06": 289.37, "PBEsol": 289.39}, {"member": "Zn", "note": "1s of C in C6H18SbSi2Zn, bonded to 3 H and Si; its own record has a doubt; its sort is unchecked against measurements. Its energy was slow to settle, probably as electrons drifted into a level that the hole pulls down, so every functional's value may include some or all of that transfer.", "PBEsol": 289.68}]}, {"quantity": "shift from the substrate's own line, of a surface atom that the species has changed, in eV", "methods_and_checks": ["Plane-wave PAW DFT in VASP 6.6.1, as the difference of total energies with and without a core hole, corrected on a surface for the hole's periodic images. Each functional takes the same structure, which r²SCAN+rVV10 in our DFT code relaxed, mostly from a learned potential's proposal. Each element's binding energies are tied to one measured line, so the functionals' agreement on their size shows little, and it's their changes between members that test them. The runs have a frozen core, and on our test molecules r²SCAN's 2p shifts of Al, Si, P and S were on average 6 to 7% larger than all-electron PySCF's, by up to 0.6 eV, and some metals' were off by as large a share or more. A small shift whose initial- and final-state parts nearly cancel can be off by a larger one. A member with unlike atoms of an element gives the sort that its note names. Unless the quantity names an element, that atom can be of another element from one member to the next, as the one that binds comes first. Outside metals each face has its own zero, its vacuum level, so a change of binding energy between faces includes that of their potentials, and spectra wouldn't show it as it stands. Members can differ in their site and coverage, and their own records have the known errors."], "members": [{"member": "Sn", "note": "1s of surface O bonded to Si, and to Sn of the species; its own record has a doubt; its sort is unchecked against measurements. Its energy was slow to settle, probably as electrons drifted into a level that the hole pulls down, so every functional's value may include some or all of that transfer.", "r²SCAN": -2.05, "HSE06": -2.1, "PBEsol": -1.97}, {"member": "Zn", "note": "1s of surface O bonded to Si, and to Zn of the species; its own record has a doubt; its sort is unchecked against measurements. Its energy was slow to settle, probably as electrons drifted into a level that the hole pulls down, so every functional's value may include some or all of that transfer.", "r²SCAN": -1.73, "HSE06": -1.77, "PBEsol": -1.63}], "agreement": {"margin": 0.1, "all methods": {"on_each_member's_sign": {"agree": 2, "disagree": 0}, "on_each_pair's_order": {"agree": 1, "disagree": 0}}, "HSE06 against r²SCAN": {"on_each_member's_sign": {"agree": 2, "disagree": 0}, "on_each_pair's_order": {"agree": 1, "disagree": 0}, "mean_difference": -0.045, "mean_absolute_difference_as_percent_of_the_mean_size": 2.4, "mean_absolute_difference_in_changes_between_members_as_percent_of_their_mean_size": 3.1}, "PBEsol against r²SCAN": {"on_each_member's_sign": {"agree": 2, "disagree": 0}, "on_each_pair's_order": {"agree": 1, "disagree": 0}, "mean_difference": 0.09, "mean_absolute_difference_as_percent_of_the_mean_size": 4.8, "mean_absolute_difference_in_changes_between_members_as_percent_of_their_mean_size": 6.3}}}]}